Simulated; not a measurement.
{"property": "adsorption energy", "adsorbate": "Ti(OMe)4", "adsorbate_name": "tetramethoxotitanium", "adsorbate_formula": "C4H12O4Ti", "surface": "bare anatase TiO₂(101)", "series": ["Adsorption of compounds of Ti on bare anatase TiO₂(101), changing the ligands", "Adsorption of Ti(OMe)4 on bare oxides, changing the oxide"], "definition": "The energy of the slab with one adsorbate, less those of the relaxed clean slab and the free adsorbate, so that a negative one means binding. It has no zero-point, thermal or spin–orbit term.", "method": "Plane-wave PAW DFT, with a dipole correction and Gaussian smearing of 0.01 eV, extrapolated to none. r²SCAN+rVV10 relaxed the slabs at a cutoff of 570 eV with the Γ point. rev-vdW-DF2, RPBE-D3, HSE06-D3 and ωB97M-V are self-consistent single points on those structures, at 510 eV (570 for ωB97M-V). D3 is the dftd3 library's, with zero damping for RPBE and Becke–Johnson damping for HSE06. The free adsorbate is in a box, at Γ, relaxed from a conformer that the learned potential OrbMol chose. The DFT code's cutoffs are the middle of a smooth edge, and its single points have its search for lower electronic states. The slab's runs have no spin, and that with the adsorbate was tested for a magnetic state.", "slab": "The slab was cut from the bulk crystal, with 4 corrugated layers, of which the lowest is held. Its back is bare and relaxed. Its cell has 96 O and 48 Ti, and one adsorbate on one side, which is 0.86 per nm².", "search": "The learned potential PET-MAD with D3 and another learned potential proposed poses from 240 starts and 48 further moves. DFT took a few steps in 10 trials, and went on to relax 3. The search was for the whole molecule, and didn't look for its reactions, whose products may lie much lower. Starts were put in contact, so a barrier may lie between the gas and a structure here.", "known_errors": "Against 25 measured energies of small molecules on bare MgO, TiO₂ and ZnO, r²SCAN+rVV10 passed our check. It missed them by 0.12 eV on average (20% of their mean), always binding too strongly, and changes between like cases by 0.08 eV (23%). The other methods' errors in the energies were 9% in rev-vdW-DF2, 17% in RPBE-D3, 24% in HSE06-D3 and 19% in ωB97M-V. None of those adsorbates had Ti, so this case counts as unchecked. In 76 adsorptions of molecules on silicon and, less often, its oxide and nitride, mostly weak ones, the mean differences from our values corrected to CCSD(T) were 8% (0.05 eV) for r²SCAN+rVV10, 10% for rev-vdW-DF2, 12% for ωB97M-V, 15% for RPBE-D3 and 17% for HSE06-D3. In 70 random cases, two searches that were at least as thorough as this one differed by over 0.05 eV in five (by up to 1.2 eV, or about 50%), and in a sixth only one of them found a minimum with the molecule whole. So a lower structure is missed in a few per cent or more. In 25 cases, 1.3 to 2 times the area moved the energy by 0.02 eV on average (1%), and 0.19 at most. In 27 cases on nine crystalline faces, a slab half as thick again moved it by 0.01 eV on average (1%) and 0.08 at most, but on rutile TiO₂(110) the thickness moved it by up to 0.3 eV (12%).", "notes": ["The energies count from a single molecule, but its vapour can be largely dimers or larger clusters, from which it would bind less strongly."], "adsorption_energy_eV": {"r²SCAN+rVV10": -2.68, "rev-vdW-DF2": -2.23, "RPBE-D3": -2.0, "HSE06-D3": -2.72, "ωB97M-V": -2.68}, "agreement": "The 5 functionals agree on the sign. They span 0.72 eV, or 27% of r²SCAN+rVV10's value.", "log10_of_the_desorption_rate_per_s": {"about": "Only an estimate, which takes the binding energy for the barrier. Its prefactor of 1e16 per second is assumed, and could be off by two or three powers of ten. Each 0.1 eV of error in the energy is about another, and r²SCAN+rVV10 mostly binds too strongly, so the true rate is probably higher, and may lie outside the range. A reaction may come first.", "150 °C": {"r²SCAN+rVV10": -16, "range_over_the_functionals": [-16, -8]}, "300 °C": {"r²SCAN+rVV10": -8, "range_over_the_functionals": [-8, -2]}}, "in_r²SCAN+rVV10": {"geometry": {"about": "A bond here is a distance within 0.4 Å of the sum of two covalent radii, or 0.3 Å with H.", "binding": "2 of its O are each bonded to 1 Ti of the surface; its Ti is bonded to 1 O of the surface.", "bonds_to_the_surface": {"adsorbate O (which had bonds to 1 C and 1 Ti) to surface Ti (which had bonds to 5 O)": {"ang": [2.04, 2.04], "bond_index_ICOBI": [0.42, 0.42]}, "adsorbate Ti (which had bonds to 4 O) to surface O (which had bonds to 3 Ti)": {"ang": [2.1], "bond_index_ICOBI": [0.38]}}, "height_of_its_lowest_O_over_the_outermost_O_ang": 1.17, "its_most_changed_bonds_free_and_adsorbed_ang": {"Ti–O": [[1.804, 1.955], [1.804, 1.954], [1.804, 1.776], [1.804, 1.783]], "C–O": [[1.401, 1.422], [1.401, 1.421], [1.401, 1.412], [1.401, 1.405]]}, "largest_move_in_the_slab_but_for_H_ang": {"O": 0.26}, "shortest_distance_to_its_periodic_images_ang": 3.78}, "parts_of_the_energy_eV": {"straining_the_slab": 0.71, "straining_the_adsorbate": 1.26, "between_its_periodic_images_without_the_slab": 0.0, "joining_the_two_in_those_shapes": -4.65}, "rVV10's_term_within_the_whole_eV": -0.7, "bader_charges_e": {"net_on_the_adsorbate's_atoms": 0.14, "at_its_closest_bonds_before_and_after": {"adsorbate O (which had bonds to 1 C and 1 Ti)": [-1.17, -1.19], "surface Ti (which had bonds to 5 O)": [2.29, 2.34], "adsorbate Ti (which had bonds to 4 O)": [2.26, 2.29], "surface O (which had bonds to 3 Ti)": [-1.23, -1.28]}}, "dipole_of_the_free_adsorbate_debye": 0.04, "shift_of_the_vacuum_level_on_adsorption_eV": -0.87, "other_relaxed_structures": [{"binding": "2 of its O are each bonded to 1 Ti of the surface; its Ti is bonded to 1 O of the surface.", "closest_bonds": ["adsorbate O (which had bonds to 1 C and 1 Ti) to surface Ti (which had bonds to 5 O), 2.06 Å", "adsorbate O (which had bonds to 1 C and 1 Ti) to surface Ti (which had bonds to 5 O), 2.06 Å"], "energy_from_the_same_zero_eV": -2.56}], "structure": {"about": "In Å, from the slab's nearest atom, with z along the outward normal.", "cell_ang": [[11.325, 0.0, 0.0], [0.0, 10.247, 0.0], [0.0, 0.0, 37.0]], "adsorbate": ["Ti -1.95 -0.93 2.35", "C 0.98 -0.74 2.82", "O -0.06 -0.85 1.86", "H 1.79 -1.43 2.55", "H 1.37 0.29 2.83", "H 0.60 -0.99 3.81", "C -1.33 -3.61 3.56", "O -1.83 -2.29 3.49", "H -2.12 -4.32 3.29", "H -1.01 -3.81 4.58", "H -0.49 -3.74 2.87", "C -2.06 1.88 3.40", "O -1.97 0.47 3.44", "H -1.82 2.27 4.39", "H -3.07 2.18 3.11", "H -1.35 2.28 2.66", "C -4.88 -0.84 2.82", "O -3.84 -0.88 1.86", "H -5.63 -1.58 2.56", "H -5.32 0.16 2.85", "H -4.47 -1.07 3.81"], "nearest_atoms_of_the_slab": ["Ti 0.00 0.00 0.00", "Ti -3.91 0.00 0.01", "O -1.95 -0.54 0.28", "O -0.01 1.69 0.74", "O -3.90 1.69 0.75", "O -1.96 -3.43 0.64", "O -5.70 -3.46 0.64", "O 1.85 -0.47 -0.02", "O -5.76 -0.47 -0.01", "O 1.79 -3.46 0.64", "O -3.82 -1.87 -0.84", "O -0.08 -1.87 -0.84", "O -0.07 -5.57 0.04", "Ti -5.72 -2.31 -0.80", "O 3.71 1.63 0.68", "Ti 1.81 -2.31 -0.80", "Ti -1.96 -2.31 -0.84", "O -1.96 3.21 -0.67", "Ti -1.96 -5.07 -0.20", "Ti -0.07 2.79 -0.71", "Ti 3.71 0.04 -0.22", "O 3.71 -1.94 -0.77", "O -3.84 -5.57 0.04"]}}, "orbital_levels_from_the_vacuum_eV": {"about": "A thin slab's edges differ from a thick crystal's, and may be those of either face. An empty level within 1.2 eV of the vacuum is left out.", "r²SCAN+rVV10": {"clean_slab_over_the_whole_zone": {"highest_filled": -7.73, "lowest_empty": -4.96}, "free_adsorbate": {"highest_filled": -6.44, "lowest_empty": -1.54}, "clean_slab_on_the_mesh": {"highest_filled": -7.85, "lowest_empty": -4.96}, "with_the_adsorbate_on_the_mesh": {"highest_filled": -6.74, "lowest_empty": -4.09, "shares_of_those_on_the_adsorbate": [0.85, 0.0]}}, "HSE06": {"clean_slab_over_the_whole_zone": {"highest_filled": -8.46, "lowest_empty": -4.55}, "free_adsorbate": {"highest_filled": -7.28}, "clean_slab_on_the_mesh": {"highest_filled": -8.58, "lowest_empty": -4.55}, "with_the_adsorbate_on_the_mesh": {"highest_filled": -7.54, "lowest_empty": -3.71, "shares_of_those_on_the_adsorbate": [0.84, 0.0]}}}, "runs_below": "They are those on the slab with its adsorbate, and any that ran out of memory. The references' had like inputs, and are left out with their warnings. The first steps were stopped after six on purpose, which the DFT code can call a failure.", "run_times": ["run in the DFT code that needed more memory, 4 runs: 54 to 1,460 s each on 8 vCPUs (AMD EPYC, Intel Xeon).", "relaxations with a learned potential, and not DFT (165 atoms): 49 s on one shared H100.", "search for poses with the learned potential PET-MAD-S 1.6.0 and D3 (165 atoms): 1,851 s on 16 vCPUs (Intel Xeon).", "r²SCAN+rVV10 first steps from several poses in the DFT code, 3 runs (165 atoms): 557 to 1,019 s each on 8 vCPUs (Intel Xeon).", "r²SCAN+rVV10 relaxation, 3 runs (165 atoms): 256 to 1,046 s each on 8 vCPUs (AMD EPYC, Intel Xeon).", "r²SCAN+rVV10 single point, 2 runs (165 atoms): 138 to 414 s each on 16 vCPUs (AMD EPYC, Intel Xeon).", "rev-vdW-DF2 and RPBE single points (165 atoms): 118 s on 8 vCPUs (Intel Xeon).", "HSE06 single point (165 atoms): 651 s on 8 vCPUs (AMD EPYC).", "ωB97M-V single point (165 atoms): 2,188 s on 16 vCPUs (Intel Xeon)."]}